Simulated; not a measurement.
{"formula": "C11H14Cl2O", "space_group": "P2_1", "property": "refractive index and optical absorption", "method": {"name": "r²SCAN+rVV10 by independent particles, moved to HSE06's gap, without excitons, local fields, phonons or spin–orbit coupling", "program": "dft", "known_error": "In our tests on three crystals of molecules or rare-gas atoms the refractive index was 6 to 9% too high, partly because their relaxed cells are denser than the measured ones."}, "notes": ["Local fields, which are strong in a molecule or a molecular ion, would lower the index most along its bonds, and can halve the birefringence, though they hardly changed a carbonate's.", "The onsets rest on HSE06's gap, which is too narrow in such crystals, and leave out excitons, which lower a real edge and so take back much of that error, or reverse it. In our two tests, that gap lay 0.3 and 0.4 eV above the measured edge of absorption.", "Coordinates of k are in the reciprocal axes of the conventional cell.", "The remaining notes are on the crystal's structure and ground state.", "In a crystal of molecules, the gap in r²SCAN+rVV10 was typically 35 to 45% narrower than by G₀W₀ in our tests."], "values": {"refractive_index_at_long_wavelengths": 1.68, "electronic_permittivity": 2.81, "refractive_index_at_589_nm": 1.7, "refractive_index_at_589_nm_by_polarisation": {"along b": 1.65, "at 5° from a": 1.67, "nearly perpendicular to the ab plane": 1.78}, "birefringence_at_long_wavelengths": 0.122, "birefringence_at_589_nm": 0.135, "abbe_number": 39, "onset_of_direct_absorption_at_1_per_μm_eV": 4.69, "onset_above_band_gap_eV": 0.05, "onset_of_direct_absorption_at_10_per_μm_eV": 5.09, "direct_absorption_at_589_nm_per_μm": 0, "efficiency_of_an_ideal_solar_cell_0.5_μm_thick_by_direct_absorption_percent": 0.0}, "structure": {"cell": {"a": 6.456, "b": 8.306, "c": 10.145, "beta": 102.48}, "sites": [["C", "2a", -0.0158, 0, 0.0562], ["C", "2a", 0.0391, 0.4819, 0.7978], ["C", "2a", 0.1194, 0.3127, 0.7785], ["C", "2a", 0.1443, 0.078, 0.4417], ["C", "2a", 0.1639, 0.0253, 0.3028], ["C", "2a", 0.2203, 0.4648, 0.0444], ["C", "2a", 0.1908, 0.2015, 0.3458], ["C", "2a", 0.3123, 0.2749, 0.8832], ["C", "2a", 0.3653, 0.3469, 1.005], ["C", "2a", 0.3584, 0.9325, 0.2882], ["C", "2a", 0.4333, 0.8101, 0.8954], ["H", "2a", -0.0033, 0.2219, 0.7827], ["H", "2a", 0.0405, 0.1194, 0.0351], ["H", "2a", 0.0645, 0.2853, 0.3047], ["H", "2a", 0.102, 0.9132, 0.0359], ["H", "2a", 0.1625, 0.5655, 0.7822], ["H", "2a", 0.1554, 0.3003, 0.6786], ["H", "2a", 0.3343, 0.8027, 0.2938], ["H", "2a", 0.3487, 0.2531, 0.368], ["H", "2a", 0.3359, 0.7285, 0.9403], ["H", "2a", 0.3952, 0.9591, 0.1904], ["H", "2a", 0.4189, 0.1845, 0.8574], ["H", "2a", 0.3422, 0.9194, 0.8631], ["H", "2a", 0.4965, 0.9652, 0.3657], ["H", "2a", 0.5361, 0.2552, 0.1965], ["O", "2a", 0.2609, 0.5296, 0.1558], ["Cl", "2a", 0.1064, 0.5815, 0.5137], ["Cl", "2a", 0.3469, 0.0282, 0.5831]], "relaxed_in": "r²SCAN+rVV10", "starting_structure": "a measured one from the Crystallography Open Database"}, "ground_state": {"method": "r²SCAN+rVV10", "program": "dft", "energy_above_hull_meV_per_atom": 183, "magnetic_order": "none"}, "notes_on_the_results": {"notes": ["Every transition is moved up by 1.26 eV, which makes the least direct gap 4.65 eV, as in HSE06. That is also its band gap, to within 0.02 eV.", "The transition across r²SCAN+rVV10's least direct gap, at a point near k = (0.34, 0, −0.33), is weak: its Kane energy 2|p|²/m is 0.01 eV, as a mean over polarisations. The first transition at that point whose mean Kane energy is 1 eV or more lies 0.66 eV higher.", "Some polarisation reaches 1 per μm at 4.67 eV, and at 5.22 eV all of them do, a spread of 0.55 eV. The first polarisation lies at 42° from c and the last nearly perpendicular to the bc plane, 51° apart. In between, the strongest absorption falls back to 0.38 per μm, at 5.00 eV.", "Up to 12 eV, the mean ε₂, smoothed by 0.1 eV, has 6 peaks, of which the lowest in energy and the most prominent are 3.0 at 5.3 eV, 0.98 at 7.7 eV, 1.6 at 8.2 eV and 3.2 at 11.2 eV.", "The remaining notes are on the crystal's structure and ground state.", "Its volume ends 9% smaller and its cell's c ends 6% shorter than in the measured structure from which it began. The calculation leaves out thermal and zero-point expansion."]}, "run_times": {"this_property": ["HSE06 single point with band energies (56 atoms, 12 k-points, bands at 7 k-points): 36 s on 16 vCPUs (AMD EPYC).", "r²SCAN+rVV10 single point with independent-particle optics (56 atoms, 36 k-points, 210 bands, k·p interpolation between the k-points): 44 s on 16 vCPUs (AMD EPYC).", "r²SCAN+rVV10 single point with independent-particle optics (56 atoms, 36 k-points, 1 k-point for the optics, 78 empty bands): 21 s on 16 vCPUs (AMD EPYC).", "Together these used 27 vCPU-minutes."]}}